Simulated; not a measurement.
{"formula": "Ba2LaNpO6", "space_group": "P2_1/c", "property": "Bader charges", "method": {"name": "r²SCAN+U (U = 1 eV on Np), with Bader's analysis of the density", "program": "our DFT code", "known_error": "In our tests on over 100 crystals, our DFT code's and VASP's mean charges of an element differed by 0.01 e in the median, and by about 0.3 e at most, in perchlorates, where our DFT code's match a calculation with all the electrons."}, "notes": ["A Bader charge is not an oxidation state: in a salt it's usually smaller, and in an alloy it also counts how the atoms share the space.", "Our own script averages the atoms' charges, and gives any maximum of the density on a bond between two like atoms of a non-metal or metalloid to those atoms.", "The values leave out spin–orbit coupling.", "The remaining notes are on the crystal's structure and ground state.", "The ground state's moments on neptunium are the spins alone, without the orbital moments that spin–orbit coupling brings. The real moments on neptunium, and their order, may be quite different, or they may vanish.", "With spin–orbit coupling a gap in r²SCAN+U is usually too narrow, so it needn't be nearer the real one than the gap without.", "r²SCAN+U can choose the wrong magnetic order, or give one to a crystal that really has none."], "caution": "The crystal's structure or ground state is in some doubt; see the notes after the results.", "structure": {"cell": {"a": 6.282, "b": 6.283, "c": 10.823, "beta": 124.98}, "sites": [["Ba", "4e", 0.2565, 0.0285, 0.7501], ["La", "2a", 0, 0, 0], ["Np", "2d", 0.5, 0, 0.5], ["O", "4e", 0.1778, 0.0248, 0.2642], ["O", "4e", 0.2717, 0.6993, 0.0418], ["O", "4e", 0.3473, 0.2282, 0.0474]], "relaxed_in": "r²SCAN+U (U = 1 eV on Np)", "starting_structure": "a calculated one from the Alexandria database"}, "values": {"mean_charges_e": {"Ba": 1.57, "La": 2.11, "Np": 2.65, "O": -1.32}, "mean_basin_volumes_Å3": {"Ba": 24.4, "La": 18.3, "Np": 14.9, "O": 15.5}}, "ground_state": {"method": "r²SCAN+U", "program": "our DFT code", "energy_above_hull_meV_per_atom": 0, "magnetic_order": "antiferromagnetic"}, "notes_on_the_results": {"notes": ["The remaining notes are on the crystal's structure and ground state.", "The ground state's band edges weren't searched for again with spin–orbit coupling, so its gap with that may be too wide."]}, "run_times": {"this_property": ["Our DFT code, r²SCAN+U single point with Bader charges (40 atoms, 54 k-points, spin-polarised): 85 s on 16 vCPUs (Intel Xeon)."]}}